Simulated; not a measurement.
{"formula": "Cs2SrBr2Cl2", "space_group": "I4/mmm", "property": "relaxed structure and formation energy", "method": {"name": "r²SCAN+rVV10", "program": "dft"}, "notes": ["A learned potential took the relaxation's first steps, and DFT finished it. No distortion of lower symmetry was looked for, except any that an order of spins or orbitals brings, so the crystal may be unstable against one.", "The hull is built from a list of measured and predicted phases of these elements, in the same method. Most of those were relaxed by a learned potential and then loosely by DFT, which in a few left the potential's cell as it was.", "The formation energy is relative to bcc Cs, fcc Sr (ferromagnetic in r²SCAN+rVV10, unlike the real metal; the moments lower that metal by about 8 meV per Sr atom), solid Br₂ and Cl₂ molecules.", "Our list of phases has no other structure of this formula, so none was compared.", "The gap of a halide in r²SCAN+rVV10 is typically 25 to 35% too narrow, by our tests."], "structure": {"cell": {"a": 5.58, "c": 18.066}, "sites": [["Cs", "4e", 0, 0, 0.362], ["Sr", "2a", 0, 0, 0], ["Br", "4e", 0, 0, 0.1664], ["Cl", "4c", 0, 0.5, 0]], "relaxed_in": "r²SCAN+rVV10", "before_relaxation": {"source": "a calculated one, made by putting other elements into a structure from the Materials Project or the Crystallography Open Database and relaxing it with the learned potential PET-OMat", "space_group": "I4/mmm", "cell": {"a": 5.682, "c": 18.579}, "sites": [["Cs", "4e", 0, 0, 0.3596], ["Sr", "2a", 0, 0, 0], ["Br", "4e", 0, 0, 0.1645], ["Cl", "4c", 0, 0.5, 0]]}}, "values": {"formation_energy_eV_per_atom": -2.408, "energy_above_hull_meV_per_atom": 29, "cohesive_energy_eV_per_atom": 3.71, "band_gap_eV": 5.12, "gap_is_direct": false, "least_direct_gap_eV": 5.15, "density_g_per_cm3": 3.45, "volume_Å3_per_atom": 40.19, "magnetic_order": "none", "dimensions_of_bonding": 3, "is_polar": false, "nearest_neighbours_Å": {"Sr–Cl": 2.79, "Sr–Br": 3.01, "Cs–Br": 3.53}, "neighbours": {"Cs": "5 Br (1 at 3.53 and 4 at 3.98 Å) and 4 Cl at 3.74 Å", "Sr": "4 Cl at 2.79 Å and 2 Br at 3.01 Å [SrCl₄Br₂ octahedron]", "Br": "1 Sr at 3.01 Å and 5 Cs (1 at 3.53 and 4 at 3.98 Å)", "Cl": "2 Sr at 2.79 Å (180° apart) and 4 Cs at 3.74 Å"}, "lowest_mixture_of_other_formulas": [{"formula": "CsBr", "space_group": "Pm-3m", "share_of_atoms": 0.476, "formation_energy_eV_per_atom": -2.06, "structure_is_from": "the Materials Project"}, {"formula": "CsSr2Cl5", "space_group": "P2_1/c", "share_of_atoms": 0.381, "formation_energy_eV_per_atom": -2.806, "structure_is_by_analogy": true}, {"formula": "SrBrCl", "space_group": "Pnma", "share_of_atoms": 0.143, "formation_energy_eV_per_atom": -2.713, "structure_is_from": "our own calculations"}], "energy_above_that_mixture_meV_per_atom": 29}, "notes_on_the_results": {"notes": ["Through its 2 Br and 4 Cl, Sr shares corners with 4 Sr (Sr–Cl–Sr 180°). That count leaves out Cs.", "The relaxed crystal is itself among the listed phases, one from Alexandria.", "No moments survive from a start with parallel spins.", "The band gap is indirect, from the zone-boundary point k = (0.5, 0.5, 0) to Γ. The least direct gap lies at Γ. Here k is in the reciprocal axes of the conventional cell."], "on_the_method": {"known_error": "On compounds with a large volume per atom in our tests, it missed measured formation enthalpies by 0.06 eV per atom and volumes by 1.7% on average. Its competing phases and elements may have used any of our builds. Put on one zero, their energies agreed within 0.13 meV per atom in nine of ten, but about one magnetic run in fifty ended in another state."}}, "run_times": {"relaxation_and_ground_state": ["The learned potential PET-MAD, first guess at the structure, which DFT may not use (7 atoms): 11 s on 4 vCPUs (Intel Xeon).", "r²SCAN+rVV10 single point (7 atoms, 32 k-points, spin-polarised): 12 s on 4 vCPUs (Intel Xeon).", "r²SCAN+rVV10 relaxation (7 atoms, 32 k-points, 6 steps): 12 s on 4 vCPUs (Intel Xeon).", "r²SCAN+rVV10 relaxation (7 atoms, 147 k-points, 2 steps): 4 s on 16 vCPUs (AMD EPYC).", "r²SCAN+rVV10 single point with band energies, 3 runs (7 atoms, 32 k-points): from 10 s (bands at 14 k-points) to 14 s (bands at 50 k-points) on 4 vCPUs (Intel Xeon), summing to 35 s.", "Together these used 5.7 vCPU-minutes."]}}